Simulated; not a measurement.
{"step": "COOH* → COH* + O*", "face": "Ir(111)", "about": "Part of a network of reactions for the thermal atomic layer deposition of Ir on itself. The slab was cut from the crystal at rev-vdW-DF2's lattice (a = 3.859 Å), and is 11.1 Å thick, with its lowest 67% of atoms held. In rev-vdW-DF2's tests of this slab with Cl, CO and an adatom, a finer k-mesh than the energies' moved an energy of adsorption by up to 0.02 eV (1.0%), a wider cell (where the site was the same) by 0.05 eV (2.3%), and more held layers by 0.06 eV (2.9%), where the percentages are of those energies' mean size.", "method": "Plane-wave PAW DFT in our DFT code. rev-vdW-DF2 made the structures and vibrations, from starts that learned potentials proposed, and r²SCAN+rVV10, optB88-vdW and RPBE are single points on those structures. optB88-vdW is close kin to rev-vdW-DF2, so their agreement shows little, and RPBE has no dispersion, so it binds large fragments too weakly. A star marks what is adsorbed. Each fragment is alone in its cell on a clean face, where a film that grows is crowded and rough. Energies are electronic, with no zero-point energy unless they say so. The slab is Ir96, with its lowest 64 atoms held, in a cell of 1.03 nm² by 27.5 Å, with a dipole correction. Its k-mesh is 2×2 shifted for structures and 3×3 shifted for energies, which are extrapolated from a Gaussian smearing of 0.2 eV. Each energy had a search for lower electronic states. rev-vdW-DF2's also tested for a magnet, and the other methods have spin only where it found one. Wavenumbers are with the slab held still, so by the reduced mass the stretch of a bond to one of its atoms is too low, by up to about half where that atom is much the lighter. Reactants and products are each at their lowest found, and apart, from runs that aren't among those timed here. Atoms count as bonded within 1.22 times the sum of their covalent radii plus 0.1 Å, and hollows of different stacking aren't told apart.", "search": "The learned potential PET-MAD began 18 scans and 40 guesses with the bonds half made, and refined the lowest, which it also tried at 24 other places. Another learned potential climbed from 32 copies of the lowest tops. DFT tried 2 of the lowest paths, and a lower one may exist. Moves between sites and conformers are taken to be faster than the step. One calculator jumped between all these structures, which is the likely cause of any warning on its trajectory's energy.", "known_errors": ["Against 15 barriers of small molecules on Ru, Rh, Ir and NiAl, derived from measurements (three are those of functionals that match molecular beams, one of them RPBE), the mean absolute error was 0.41 eV (46% of the mean size) in rev-vdW-DF2, 0.50 (55%) in r²SCAN+rVV10, 0.35 (39%) in optB88-vdW and 0.16 (18%) in RPBE. On average rev-vdW-DF2 put the 7 from the gas 0.56 eV (77%) too low, the 5 splittings on the surface 0.29 eV (31%) too low and the 3 recombinations 0.28 eV (22%) too high. In rev-vdW-DF2, 29 differences between them of over 0.2 eV (0.87 on average) were 58% off, and 86% had the right sign. So rev-vdW-DF2 missed our pass mark (0.2 eV and 25%, with differences under 50% off and 85% right in sign). RPBE met it. Trends between faces are barely tested. No measured case had a halogen, a precursor or a large ligand, or was on Mo or a silicide.", "A random 162 steps were searched again on PET-MAD alone, about three times as hard and from another seed. In rev-vdW-DF2 its top was over 0.1 eV lower (about 14% of a typical barrier) in 24, and that much higher in 11. Only 10 of the lower ones were converged saddles that lead to the products, and those were at most 0.5 eV lower.", "As a test of the program alone, VASP made r²SCAN+rVV10 single points on the same structures for 1099 steps of smaller fragments without spin. Its barriers differed from our DFT code's by a mean 0.004 eV (0.6% of their mean size), and by at most 0.03."], "outcome": "The top is a saddle that was converged on DFT's forces, with a negative curvature along its mode. DFT relaxations from its two sides gave the structures before and after it. Those could stop at 0.05 eV/Å, so either may be a shelf and no true minimum.", "top_above_the_reactants_eV": {"rev-vdW-DF2": 1.76, "r²SCAN+rVV10": 1.87, "optB88-vdW": 1.8, "RPBE": 1.9, "range": "0.14 eV, 8% of their mean size (0.11 eV without RPBE)"}, "reaction_energy_eV": {"rev-vdW-DF2": 0.19, "r²SCAN+rVV10": 0.2, "optB88-vdW": 0.25, "RPBE": 0.35, "range": "0.16 eV, 65% of their mean size (0.06 eV without RPBE)", "signs": "agree"}, "rates": {"about": "By transition-state theory, at kT/h over the highest in free energy of the top and the two sides, with no tunnelling, diffusion or count of equivalent paths. Where two fragments meet, a constant is per site, and is to be multiplied by both coverages. The adsorbate's atoms vibrate harmonically on a rigid slab, with imaginary modes and those under 50 cm⁻¹ raised to that, which understates the entropy of what is loosely bound.", "°C": [200, 300, 400], "forward": {"rev-vdW-DF2_zero_point_change_to_the_top_eV": -0.09, "rev-vdW-DF2_prefactor_over_the_top_at_300_°C_per_s": "5.0e+12", "log10_rate_constant_per_s": {"rev-vdW-DF2": [-5.2, -2.0, 0.3], "r²SCAN+rVV10": [-6.3, -2.9, -0.5], "optB88-vdW": [-5.6, -2.3, 0.0], "RPBE": [-6.6, -3.1, -0.7], "range": [1.4, 1.1, 1.0], "range_without_RPBE": [1.1, 0.9, 0.8]}}, "backward": {"rev-vdW-DF2_zero_point_change_to_the_top_eV": -0.01, "rev-vdW-DF2_prefactor_over_the_top_at_300_°C_per_s": "4.8e+12", "log10_rate_constant_per_s": {"rev-vdW-DF2": [-4.1, -1.1, 0.9], "r²SCAN+rVV10": [-5.0, -1.9, 0.3], "optB88-vdW": [-3.8, -0.9, 1.1], "RPBE": [-3.7, -0.8, 1.2], "range": [1.3, 1.1, 0.9], "range_without_RPBE": [1.2, 1.0, 0.8]}}}, "in_rev-vdW-DF2": {"apart": {"COOH*": "O to 1 Ir; C to 1 Ir", "COH*": "C to 3 Ir", "O*": "O to 3 Ir"}, "along_the_path": {"before": {"eV_against_the_top_on_the_structures_mesh": -1.65, "parting_O1–C2_Å": 1.28, "bonded": "O to 1 Ir; C to 1 Ir"}, "top": {"eV_against_the_top_on_the_structures_mesh": 0.0, "parting_O1–C2_Å": 1.87, "bonded": "O to 2 Ir; C to 2 Ir"}, "after": {"eV_against_the_top_on_the_structures_mesh": -1.41, "parting_O1–C2_Å": 2.89, "bonded": "O to 3 Ir; C to 3 Ir"}}, "at_the_top": {"bonds_to_the_slab_Å": {"O1–Ir(s)": [2.01, 2.14], "C2–Ir(s)": [1.95, 2.04]}, "own_bonds_Å": {"C2–O3": 1.31, "O3–H4": 0.98}, "bader_charge_e": -0.67, "bader_charges_e": {"O1": -0.74, "C2": 0.56, "O3": -1.08, "H4": 0.59}, "work_function_eV": {"clean": 5.75, "with_it": 5.3}, "d_band_centre_of_the_bonded_atoms_when_clean_eV": -2.13, "largest_move_of_a_slab_atom_Å": 0.2, "wavenumbers_cm-1": "500i 119 191 272 310 365 434 495 546 1158 1336 3528", "structure_Å": "O1 0.00 0.00 1.60; C2 0.95 -1.61 1.56; O3 0.99 -2.00 2.81; H4 0.09 -1.96 3.22; Ir(s) 0.83 0.96 0.05; Ir(s) -0.54 -1.51 0.18; Ir(s) 2.25 -1.47 0.12"}}, "run_times": ["a search for a fragment's poses with the learned potential PET-MAD (100 atoms): 265 s on 16 vCPUs (AMD EPYC).", "a search for a step's saddles with the learned potential PET-MAD (100 atoms): 579 s on 16 vCPUs (AMD EPYC).", "rev-vdW-DF2 search for a saddle and its ends in our DFT code, with the learned potential PET-MAD choosing the steps (100 atoms): 942 s on 16 vCPUs (AMD EPYC).", "rev-vdW-DF2 relaxation of a slab in our DFT code (96 atoms): 58 s on 16 vCPUs (AMD EPYC).", "rev-vdW-DF2 single point on a slab in our DFT code, with a search for lower electronic states, 3 runs (96 to 100 atoms): 30 to 527 s each on 16 vCPUs (AMD EPYC).", "r²SCAN+rVV10 single point on a slab in our DFT code, with a search for lower electronic states, 2 runs (96 to 100 atoms): 206 to 363 s each on 16 vCPUs (AMD EPYC).", "optB88-vdW single point on a slab in our DFT code, with a search for lower electronic states, 2 runs (96 to 100 atoms): 52 to 98 s each on 16 vCPUs (AMD EPYC).", "RPBE single point on a slab in our DFT code, with a search for lower electronic states, 2 runs (96 to 100 atoms): 39 to 87 s each on 16 vCPUs (AMD EPYC).", "searches for saddles and their ends with a learned potential, and not DFT (100 atoms): 11 s on one shared H100.", "rev-vdW-DF2 force constants of an adsorbate by finite differences in our DFT code (100 atoms): 792 s on 16 vCPUs (AMD EPYC)."]}